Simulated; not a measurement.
{"fragment": "Ru(Me-amd)(CO)2", "formula": "RuC6H9N2O2", "abbreviations": {"Me-amd": "N,N'-dimethylacetamidinate, C4H9N2"}, "face": "Ru(10-11)", "about": "Part of a network of reactions for the thermal atomic layer deposition of Ru on itself. The slab was cut from the crystal at rev-vdW-DF2's lattice (a = 2.711, c = 4.276 Å), and is 6.5 Å thick, with its lowest 50% of atoms held. In rev-vdW-DF2 its surface energy is 10% above that of the lowest face that was tried, (0001). In rev-vdW-DF2's tests of this slab with Cl, CO and an adatom, a finer k-mesh than the energies' moved an energy of adsorption by up to 0.02 eV (1.0%), a wider cell (where the site was the same) by 0.008 eV (0.4%), and more held layers by 0.09 eV (4.8%), where the percentages are of those energies' mean size.", "method": "Plane-wave PAW DFT. rev-vdW-DF2 made the structures and vibrations, from starts that learned potentials proposed, and r²SCAN+rVV10, optB88-vdW and RPBE are single points on those structures. optB88-vdW is close kin to rev-vdW-DF2, so their agreement shows little, and RPBE has no dispersion, so it binds large fragments too weakly. A star marks what is adsorbed. Each fragment is alone in its cell on a clean face, where a film that grows is crowded and rough. Energies are electronic, with no zero-point energy unless they say so. The slab is Ru96, with its lowest 48 atoms held, in a cell of 1.59 nm² by 25 Å, with a dipole correction. Its k-mesh is 2×2 shifted for structures and 2×2 shifted for energies, which are extrapolated from a Gaussian smearing of 0.2 eV. Each energy had a search for lower electronic states. rev-vdW-DF2's also tested for a magnet, and the other methods have spin only where it found one. Free molecules and solids were relaxed in rev-vdW-DF2 too, in cells and meshes of their own, and each method has one cutoff for them and the slab. Atoms count as bonded within 1.22 times the sum of their covalent radii plus 0.1 Å, and hollows of different stacking aren't told apart. Wavenumbers are with the slab held still, so by the reduced mass the stretch of a bond to one of its atoms is too low, by up to about half where that atom is much the lighter.", "search": "The learned potential PET-MAD relaxed 112 starts, which were made by docking it at random sites. It then tried 96 changes to the lowest. Another learned potential relaxed 144 more starts. DFT relaxed 4 of the proposed structures.", "known_errors": ["Against 9 binding energies of H, O and small molecules on Ru, Rh and Ir, derived from measurements, the mean absolute error was 0.33 eV (29% of the mean size) in rev-vdW-DF2, 0.49 (43%) in r²SCAN+rVV10, 0.33 (29%) in optB88-vdW and 0.29 (25%) in RPBE. In rev-vdW-DF2, all of them were too strong. RPBE's error is mostly that of NH₃ and two alkanes, which it binds too weakly or not at all. In rev-vdW-DF2, 7 differences between them of over 0.2 eV (0.61 on average) were 25% off, and 100% had the right sign. So rev-vdW-DF2 missed our pass mark (0.2 eV and 25%, with differences under 50% off and 85% right in sign). Trends between faces are barely tested. No measured case had a halogen, a precursor or a large ligand, or was on Mo or a compound.", "In all 26 whole reactions that were checked against tabulated enthalpies (of metal halides, carbonyls and RuO₄), all four methods put the way from the gaseous precursor to the film too far uphill, by a mean 1.6 to 1.9 eV a molecule (47% to 57% of the mean size). Their spread doesn't show this error, and how it's shared among the steps is unknown.", "A random 75 early fragments were searched again, about three times as hard and from another seed. In rev-vdW-DF2 that found a state over 0.1 eV lower (3% of a mean formation energy) in 6 of them, by at most 0.8 eV. The larger ones among them had had about 50 to 65 starts on PET-MAD, where later ones have 112."], "first_starts_that_became_something_else_on_PET-MAD": {"Ru(Me-amd)(CO)* + CO*": 2, "Ru(CO)2* + Me-amd*": 1, "RuOC(CO)* + Me-amd*": 1}, "formation_energy_eV": {"reaction": "Ru(solid) + 6 CH4(g) + 2 NH3(g) + 2 H2O(g) → Ru(Me-amd)(CO)2* + 12.5 H2(g)", "rev-vdW-DF2": 4.54, "r²SCAN+rVV10": 5.17, "optB88-vdW": 4.36, "RPBE": 7.97, "range": "3.61 eV, 66% of their mean size (0.81 eV without RPBE)", "signs": "agree"}, "in_rev-vdW-DF2": {"bonded": "Ru to 4 Ru; N to 1 Ru (×2); C to 1 Ru (×3)", "bonds_to_the_slab_Å": {"Ru1–Ru(s)": [2.59, 2.6, 2.75, 2.75], "N6–Ru(s)": [2.04], "C7–Ru(s)": [2.23], "N12–Ru(s)": [2.04], "C17–Ru(s)": [2.01], "C19–Ru(s)": [2.01]}, "own_bonds_Å": {"Ru1–N6": 2.12, "C2–N6": 1.46, "N6–C7": 1.48, "C7–C8": 1.51, "Ru1–N12": 2.12, "C7–N12": 1.48, "N12–C13": 1.46, "Ru1–C17": 2.06, "C17–O18": 1.19, "Ru1–C19": 2.06, "C19–O20": 1.19}, "bader_charge_e": -0.88, "bader_charges_e": {"Ru1": 0.6, "C2": 0.32, "N6": -0.96, "C7": 0.43, "C8": 0.02, "N12": -0.96, "C13": 0.32, "C17": 0.67, "O18": -1.1, "C19": 0.68, "O20": -1.1}, "work_function_eV": {"clean": 5.2, "with_it": 4.74}, "d_band_centre_of_the_bonded_atoms_when_clean_eV": -1.38, "largest_move_of_a_slab_atom_Å": 0.12, "wavenumbers_cm-1": "42 64 81 92 103 133 148 160 192 197 219 232 252 263 272 309 313 321 333 354 385 390 403 410 439 442 517 560 620 727 810 997 1012 1071 1071 1078 1111 1124 1133 1193 1341 1381 1384 1406 1409 1419 1422 1432 1440 1725 1743 2895 2900 2904 2962 2962 2999 3006 3007 3029", "poses_and_their_eV_above_it_on_the_structures_mesh": [["Ru to 4 Ru; N to 1 Ru (×2); C to 1 Ru (×3)", 0.0], ["Ru to 4 Ru; N to 1 Ru (×2); C to 1 Ru (×3)", 0.12], ["Ru to 4 Ru; N to 1 Ru; C to 1 Ru (×2); N to 2 Ru", 0.16], ["Ru to 4 Ru; N to 1 Ru (×2); C to 1 Ru; O to 1 Ru", 0.3]], "structure_Å": "Ru1 0.00 0.00 1.74; C2 -0.11 2.98 2.95; H3 0.99 3.02 2.85; H4 -0.35 2.67 3.98; H5 -0.52 3.98 2.77; N6 -0.63 2.01 1.99; C7 -2.08 1.74 1.93; C8 -2.96 2.48 2.91; H9 -2.68 2.25 3.96; H10 -4.01 2.21 2.76; H11 -2.87 3.56 2.76; N12 -2.09 0.27 1.99; C13 -2.95 -0.41 2.95; H14 -2.69 -0.11 3.98; H15 -4.01 -0.18 2.77; H16 -2.81 -1.50 2.85; C17 0.13 -2.06 1.83; O18 0.11 -2.73 2.82; C19 2.05 0.23 1.83; O20 2.70 0.37 2.82; Ru(s) 1.97 0.17 -0.17; Ru(s) 0.19 -1.97 -0.17; Ru(s) -0.05 1.95 0.03; Ru(s) -1.93 -0.30 0.03; Ru(s) -2.67 2.22 -0.18"}, "run_times": ["a search for a fragment's poses with the learned potential PET-MAD (116 atoms): 1,144 s on 16 vCPUs (AMD EPYC).", "relaxations with a learned potential, and not DFT (116 atoms): 35 s on one shared H100.", "rev-vdW-DF2 relaxation of a slab, 5 runs (96 to 116 atoms): 107 to 1,518 s each on 16 vCPUs (AMD EPYC, Intel Xeon).", "rev-vdW-DF2 single point on a slab, with a search for lower electronic states, 3 runs (96 to 116 atoms): 45 to 802 s each on 16 vCPUs (AMD EPYC, Intel Xeon).", "r²SCAN+rVV10 single point on a slab, with a search for lower electronic states, 2 runs (96 to 116 atoms): 422 to 463 s each on 16 vCPUs (AMD EPYC, Intel Xeon).", "optB88-vdW single point on a slab, with a search for lower electronic states, 2 runs (96 to 116 atoms): 58 to 477 s each on 16 vCPUs (AMD EPYC, Intel Xeon).", "RPBE single point on a slab, with a search for lower electronic states, 2 runs (96 to 116 atoms): 39 to 118 s each on 16 vCPUs (AMD EPYC, Intel Xeon).", "rev-vdW-DF2 force constants of an adsorbate by finite differences in the DFT code, 4 runs (116 atoms): 1,027 to 1,455 s each on 16 vCPUs (AMD EPYC, Intel Xeon)."]}